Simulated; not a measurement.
{"formula": "FeRu4Al5", "space_group": "P4/mmm", "property": "orbital make-up of the electronic states", "method": {"name": "r²SCAN, with Löwdin's projections of the states", "program": "our DFT code", "known_error": "In our tests on 61 crystals, our DFT code and VASP agreed within 0.05 eV on a centre and 1 point on a share nine times in ten, but another choice of orbitals often changes a share by 10 to 60% of itself, and typically moves a centre by 0.1 eV, or by 0.3 for an early metal's d and 0.7 for a metal's p."}, "notes": ["Our DFT code projects the states on free atoms' orbitals, made orthogonal by Löwdin's method, and our own script averages over energy, so counts and shares are approximate.", "A shell's centre is the mean energy of the middle 80% of its filled states, over all its element's atoms, and its marks are the means around their 10% and 90% points. Its count includes its share of the bonds, so a formally empty shell has one too.", "Energies are from the Fermi level, and states are counted down to −12 eV, or −17 for Al 3p. A shell may have gaps between its marks, so its centre is a mean and needn't be a level. Weight in a distant band can pull a mark far out, and the centre too.", "Densities of states are of both spins, and are converged to about 5%, except beside narrow peaks and in dips. Those at the Fermi level are averaged over about 0.1 eV, so beside a steep edge they take in its tail.", "The rest of the states lies in shells that aren't named, such as most elements' outer s, or in no orbital, as between the atoms. Most metals' empty p shells aren't projected on, so their neighbours' counts and shares take in part of that weight.", "The remaining notes are on the crystal's structure and ground state.", "r²SCAN puts the magnetic metals Cr, Fe and Co too low in energy beside many of their compounds, so one that has been made can seem unstable, most of all where that element is among its competing phases.", "r²SCAN can give a metal moments that are too large, or that the real one lacks, and can choose the wrong order."], "caution": "The crystal's structure or ground state is in some doubt; see the notes after the results.", "values": {"filled_shells": {"Fe 3d": {"electrons_per_atom": 6.8, "centre_eV": -2.77, "lower_mark_eV": -4.7, "upper_mark_eV": -0.8}, "Ru 4d": {"electrons_per_atom": 7.6, "centre_eV": -2.2, "lower_mark_eV": -4.9, "upper_mark_eV": -0.5}, "Al 3p": {"electrons_per_atom": 2.1, "centre_eV": -3.83, "lower_mark_eV": -7.3, "upper_mark_eV": -1.1}}, "states_at_the_fermi_level_per_eV_per_atom": 0.53, "mean_states_per_eV_per_atom_in_ranges_from_the_fermi_level": {"−1.5 to 0 eV": 1.02, "−0.3 to 0 eV": 0.67, "0 to 0.3 eV": 0.43, "0 to 1.5 eV": 0.36}, "shares_at_the_fermi_level_percent": {"Ru 4d": 74, "Al 3p": 12, "Fe 3d": 8, "the rest": 6}, "states_at_the_fermi_level_per_eV_per_atom_of_its_element": {"Fe 3d": 0.42, "Ru 4d": 0.99, "Al 3p": 0.13}}, "structure": {"cell": {"a": 3.026, "c": 14.426}, "sites": [["Fe", "1a", 0, 0, 0], ["Ru", "2g", 0, 0, 0.1898], ["Ru", "2g", 0, 0, 0.3973], ["Al", "1d", 0.5, 0.5, 0.5], ["Al", "2h", 0.5, 0.5, 0.0989], ["Al", "2h", 0.5, 0.5, 0.2963]], "relaxed_in": "r²SCAN", "starting_structure": "a calculated one from the Alexandria database"}, "ground_state": {"method": "r²SCAN", "program": "our DFT code", "energy_above_hull_meV_per_atom": 49, "magnetic_order": "antiferromagnetic"}, "notes_on_the_results": {"notes": ["Within 1.5 eV of the Fermi level the density of states, per eV and atom and averaged over about 0.1 eV, is highest (1.31) at −1.00 eV. Within 1.5 eV of the Fermi level it is lowest (0.13) at the upper end of that range.", "The remaining notes are on the crystal's structure and ground state.", "In its magnetic order, a distortion strains the crystal by up to 0.3%, which is averaged out in the structure that is given."]}, "run_times": {"this_property": ["Our DFT code, r²SCAN single point with density of states (20 atoms, 216 k-points, 1,210-point k-mesh for the density of states, spin-polarised): 1.7 min on 16 vCPUs (AMD EPYC)."]}}